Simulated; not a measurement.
{"material": "amorphous Ta₆₉Hf₃₁ oxide", "family": "optical oxide films and glasses", "design": {"base": "Ta", "second": "Hf", "second_percent": 31, "third": null, "third_percent": 0, "fourth": null, "fourth_percent": 0}, "nominal_atomic_percent": {"Hf": 9.27, "O": 70.1, "Ta": 20.63}, "method": "One cell of this glass, which learned potentials quenched from the melt and DFT then relaxed. One cell's values scatter about the glass's. Springs kept the hot anions from pairing. So fast a quench leaves more disorder than a real glass has, and the composition may really crystallise or unmix. VASP then calculated the cells in r²SCAN+rVV10 at one k-point, without spin. A cell counts as relaxed if no force is over 0.15 eV/Å. A learned potential proposes how the ions follow a strain or a field, and directions in which it slides are pinned. That can leave one cell's modulus a fifth too high. The moduli are Voigt's averages, an upper bound. Neighbours are counted within 1.32 times the cation's usual distance to its three nearest anions, and their means are over the cations. The mean bond length averages each kind of bond's median. The formation energy is from the elements' crystals and molecules, whose runs had their own cutoff and k-meshes, with no correction. The electrons' responses are plain r²SCAN's. The spectrum is of independent electrons on a finer mesh, with the empty bands raised by HSE06's shift. Tauc's line is fitted where α is 30,000 to 200,000 per cm, and no gap is given where it ends well below the cells' lowest transitions. The index is at 633 nm, from ε∞ in a finite field, with that spectrum's dispersion.", "check_against_measurements": {"summary": "Against measurements on dense films and bulk glasses of oxides and oxynitrides, this method's mean error, and its root-mean-square error in a change, were: density 1% low and 5% (45 cases); Young's modulus 18% low and 21% (29 cases); index 1% high and 3% (34 cases); dielectric constant κ 3% low and 37% (76 cases); Tauc gap 13% low and 23% (31 cases, and 1 with no value). Over amorphous materials of all sorts, they were 1% high and 2% for 50 bond lengths, and 1% high and 13% for 53 coordination numbers. No formation energy or thermal conductivity was compared.", "properties": {"density": {"bar": "met", "least_change_taken_as_resolved": "12%"}, "Young's modulus": {"bar": "missed, with an error in a change of 21% (23% among films), against a bar of 11% and 64% for predicting no change", "least_change_taken_as_resolved": "26%"}, "refractive index": {"bar": "missed, with an error in a change of 4.1% among films, against a bar of 3.5% and 19% for predicting no change", "least_change_taken_as_resolved": "7%"}, "dielectric constant κ": {"bar": "missed, with an error in a change of 37% (45% among films), against a bar of 15% and 90% for predicting no change", "least_change_taken_as_resolved": "57%"}, "Tauc gap": {"bar": "missed, with an error in a change of 23%, against a bar of 9% and 39% for predicting no change", "least_change_taken_as_resolved": "26%"}, "mean bond length": {"bar": "missed, with an error in a change of 2.7% among films, against a bar of 2% and 22% for predicting no change", "least_change_taken_as_resolved": "4%"}, "mean coordination number": {"bar": "missed, with an error in a change of 13% (15% among films), against a bar of 10% and 69% for predicting no change", "least_change_taken_as_resolved": "17%"}}}, "atoms_in_the_cell": {"Hf": 9, "O": 68, "Ta": 20}, "density_g_per_cm3": 7.689, "youngs_modulus_gpa": 97.092, "mean_coordination": 5.793, "mean_bond_length_angstrom": 2.01, "formation_energy_ev_per_atom": -3.21, "static_dielectric_constant": 15.738, "refractive_index": 2.043, "tauc_gap_ev": 4.968, "bulk_modulus_gpa": 80.153, "shear_modulus_gpa": 37.398, "electronic_dielectric_constant": 4.024, "hse06_gap_between_levels_at_gamma_ev": 4.928, "failures": [], "structure_from_the_learned_potential": {"cubic_cell_side_angstrom": 11.115, "positions_angstrom": {"Hf": [[6.364, 10.16, 6.155], [10.082, 5.469, 1.344], [8.034, 2.094, 7.506], [7.645, 6.641, 7.665], [4.383, 7.63, 7.195], [10.842, 3.763, 8.863], [0.225, 1.777, 6.061], [10.27, 4.984, 5.768], [5.444, 5.571, 0.84]], "O": [[4.4, 9.254, 5.944], [8.883, 6.367, 6.228], [2.976, 10.978, 8.183], [8.321, 9.498, 5.721], [4.55, 6.711, 10.443], [8.904, 9.586, 11.055], [0.65, 3.638, 5.1], [0.743, 2.11, 8.178], [4.622, 0.457, 5.997], [9.254, 7.201, 0.838], [9.3, 9.881, 8.206], [10.982, 3.848, 2.249], [4.624, 1.921, 0.087], [2.006, 1.309, 10.477], [9.192, 2.471, 9.204], [6.633, 2.608, 9.135], [6.392, 8.189, 7.055], [6.819, 0.236, 1.432], [6.157, 5.014, 4.4], [2.394, 1.509, 6.067], [8.67, 7.463, 9.133], [3.912, 6.313, 5.597], [4.454, 4.113, 9.717], [1.461, 4.333, 9.798], [9.558, 0.93, 6.924], [0.79, 6.342, 1.195], [0.782, 10.891, 7.013], [6.809, 10.971, 4.383], [5.57, 5.893, 7.762], [5.652, 3.854, 2.021], [0.889, 6.307, 5.714], [8.813, 3.932, 4.711], [7.284, 2.092, 3.181], [10.439, 0.171, 4.934], [10.785, 9.139, 3.38], [0.28, 10.27, 9.764], [4.4, 6.388, 2.651], [1.618, 10.984, 1.811], [6.629, 6.947, 1.521], [2.415, 4.995, 3.331], [7.682, 4.548, 8.091], [9.774, 0.378, 2.494], [10.362, 6.23, 3.678], [0.926, 1.583, 3.883], [6.124, 2.876, 6.571], [8.314, 4.803, 2.096], [4.271, 8.77, 8.872], [7.027, 0.396, 7.387], [3.799, 10.436, 0.121], [7.55, 2.529, 0.565], [10.938, 8.46, 6.157], [6.809, 5.045, 10.58], [1.925, 7.633, 3.516], [3.99, 3.322, 4.484], [4.414, 1.044, 2.436], [2.709, 6.394, 8.331], [6.263, 8.932, 11.035], [0.278, 7.784, 9.029], [7.986, 9.264, 2.64], [3.057, 8.055, 0.849], [2.318, 2.54, 1.829], [11.068, 5.44, 7.779], [3.875, 3.507, 7.418], [1.875, 10.309, 4.617], [9.982, 3.316, 6.921], [9.756, 4.506, 10.625], [2.327, 8.527, 6.941], [3.197, 5.22, 0.727]], "Ta": [[1.376, 0.417, 8.941], [9.873, 8.909, 9.623], [9.881, 10.127, 6.383], [7.476, 3.955, 3.483], [7.974, 3.595, 10.306], [0.251, 7.623, 4.338], [2.8, 10.46, 6.225], [4.277, 5.266, 4.174], [7.904, 0.071, 2.906], [3.054, 5.252, 9.936], [0.383, 10.935, 3.216], [5.681, 4.011, 8.148], [7.788, 8.363, 1.035], [3.042, 0.931, 0.948], [2.448, 6.691, 1.932], [4.136, 2.295, 6.025], [1.091, 7.143, 7.494], [4.449, 8.75, 10.689], [5.779, 1.931, 1.501], [1.328, 3.363, 3.19]]}}, "structure_relaxed_by_dft": {"cubic_cell_side_angstrom": 11.089, "positions_angstrom": {"Hf": [[6.353, 10.125, 6.153], [10.066, 5.467, 1.351], [8.024, 2.095, 7.492], [7.616, 6.615, 7.658], [4.368, 7.601, 7.167], [10.818, 3.749, 8.851], [0.22, 1.771, 6.04], [10.242, 4.968, 5.753], [5.429, 5.563, 0.84]], "O": [[4.403, 9.212, 5.909], [8.867, 6.351, 6.224], [2.987, 10.958, 8.166], [8.304, 9.45, 5.714], [4.555, 6.697, 10.409], [8.866, 9.619, 11.047], [0.648, 3.636, 5.088], [0.734, 2.098, 8.151], [4.606, 0.438, 5.984], [9.265, 7.209, 0.79], [9.288, 9.859, 8.208], [10.949, 3.823, 2.22], [4.617, 1.933, 0.086], [1.992, 1.323, 10.449], [9.177, 2.456, 9.188], [6.622, 2.599, 9.121], [6.377, 8.158, 7.046], [6.785, 0.225, 1.439], [6.15, 5.016, 4.415], [2.376, 1.493, 6.055], [8.624, 7.46, 9.124], [3.886, 6.289, 5.586], [4.45, 4.107, 9.708], [1.455, 4.32, 9.784], [9.544, 0.931, 6.909], [0.798, 6.331, 1.156], [0.777, 10.847, 7.009], [6.802, 10.952, 4.392], [5.559, 5.866, 7.744], [5.633, 3.858, 2.051], [0.882, 6.287, 5.683], [8.794, 3.913, 4.699], [7.267, 2.086, 3.181], [10.409, 0.174, 4.925], [10.73, 9.118, 3.379], [0.291, 10.23, 9.768], [4.396, 6.393, 2.644], [1.62, 10.959, 1.797], [6.629, 6.928, 1.525], [2.393, 5.013, 3.308], [7.679, 4.517, 8.081], [9.758, 0.397, 2.481], [10.335, 6.198, 3.624], [0.927, 1.583, 3.873], [6.108, 2.859, 6.542], [8.29, 4.812, 2.084], [4.252, 8.758, 8.828], [7.013, 0.395, 7.374], [3.804, 10.426, 0.116], [7.527, 2.522, 0.586], [10.914, 8.425, 6.153], [6.797, 5.038, 10.554], [1.919, 7.64, 3.501], [3.942, 3.31, 4.461], [4.389, 1.031, 2.442], [2.705, 6.378, 8.295], [6.264, 8.917, 10.984], [0.27, 7.749, 9.018], [7.983, 9.237, 2.647], [3.045, 8.049, 0.817], [2.325, 2.549, 1.823], [11.059, 5.416, 7.751], [3.856, 3.482, 7.411], [1.864, 10.284, 4.6], [9.944, 3.308, 6.911], [9.742, 4.496, 10.606], [2.332, 8.508, 6.91], [3.204, 5.211, 0.736]], "Ta": [[1.373, 0.408, 8.917], [9.848, 8.892, 9.642], [9.86, 10.098, 6.387], [7.449, 3.956, 3.473], [7.963, 3.586, 10.292], [0.238, 7.6, 4.317], [2.8, 10.418, 6.217], [4.266, 5.249, 4.159], [7.895, 0.068, 2.906], [3.046, 5.252, 9.91], [0.385, 10.909, 3.215], [5.659, 3.984, 8.132], [7.777, 8.352, 1.028], [3.034, 0.931, 0.942], [2.446, 6.691, 1.92], [4.118, 2.277, 6.006], [1.071, 7.123, 7.469], [4.446, 8.736, 10.642], [5.768, 1.924, 1.513], [1.328, 3.367, 3.179]]}}, "run_times": ["melt and quench on the learned potential PET-MAD-S 1.6 (with VASP's single points, to correct its pressure), 6 runs (97 atoms): 4,912 to 7,134 s each on 4 vCPUs (AMD EPYC, Intel Xeon).", "r²SCAN+rVV10 relaxation in VASP, 6 runs (97 atoms): 386 to 2,500 s each on 16 vCPUs (AMD EPYC, Intel Xeon).", "r²SCAN response to a field in VASP, 4 runs (97 atoms): 1,251 to 3,382 s each on 16 vCPUs (AMD EPYC, Intel Xeon).", "r²SCAN+rVV10 force constants in VASP, 4 runs (97 atoms): 611 to 1,064 s each on 16 vCPUs (AMD EPYC, Intel Xeon).", "r²SCAN+rVV10 elastic constants in VASP, 6 runs (97 atoms): 886 to 1,216 s each on 16 vCPUs (AMD EPYC, Intel Xeon).", "HSE06 levels in VASP, 4 runs (97 atoms): 233 to 316 s each on 16 vCPUs (AMD EPYC).", "r²SCAN optical spectrum in VASP, 4 runs (97 atoms): 556 to 943 s each on 16 vCPUs (AMD EPYC, Intel Xeon).", "r²SCAN response to a field in VASP (again, by damped steps, as the Born charges had missed their sum rule), 2 runs (97 atoms): 3,690 to 4,191 s each on 16 vCPUs (AMD EPYC)."]}